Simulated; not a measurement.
{"formula": "Mg3SeS2", "space_group": "Immm", "property": "Seebeck coefficient against doping and temperature", "of": {"carriers": "holes"}, "method": {"name": "Boltzmann equation at a constant relaxation time, on HSE06's bands with spin–orbit coupling, as our own script fitted them to its levels and r²SCAN's", "program": "The DFT code and BoltzTraP2 26.3.1"}, "notes": ["BoltzTraP2 interpolated the bands from 333 k-points that symmetry leaves distinct, and misses further points near the edges by about 1 meV.", "Each mass is that of one parabolic band with as many holes and the same conductivity or Seebeck coefficient.", "While one sign of carrier conducts, the coefficient depends on how the relaxation time changes with energy, and not on its length. The second set of values has scattering in proportion to the density of states, which in doped crystals missed measurements by more, nearly always falling short, and sometimes had the wrong sign.", "Doping only moves the Fermi level in the static crystal's bands, which is crude at 10²¹ per cm³. Phonon drag and polarons are left out, and whether the crystal can be so doped or so heated isn't calculated.", "The remaining notes are on the crystal's structure and ground state.", "The gap in r²SCAN is typically 20 to 30% too narrow, by our tests."], "caution": "Some of these results are doubtful; see the notes after them.", "structure": {"cell": {"a": 3.74, "b": 5.302, "c": 11.236}, "sites": [["Mg", "2a", 0, 0, 0], ["Mg", "4i", 0, 0, 0.3254], ["Se", "2d", 0.5, 0, 0.5], ["S", "4j", 0.5, 0, 0.1665]], "relaxed_in": "r²SCAN", "starting_structure": "a calculated one from the Alexandria database"}, "values": {"net_doping_per_cm3": [1e+18, 1e+19, 1e+20, 1e+21], "seebeck_coefficient_microvolt_per_K": {"300 K": [579, 381, 187, 47], "600 K": [655, 456, 261, 98], "900 K": [710, 512, 316, 144]}, "seebeck_coefficient_with_scattering_by_density_of_states_microvolt_per_K": {"300 K": [528, 334, 158, 12], "600 K": [612, 414, 219, 46], "900 K": [656, 458, 262, 82]}, "seebeck_coefficient_by_axis_microvolt_per_K": {"a": {"300 K": [578, 380, 185, 37], "600 K": [646, 448, 251, 79], "900 K": [692, 494, 297, 119]}, "b": {"300 K": [581, 383, 192, 65], "600 K": [672, 475, 280, 121], "900 K": [735, 537, 341, 166]}, "c": {"300 K": [626, 437, 308, 161], "600 K": [869, 671, 471, 232], "900 K": [892, 694, 492, 267]}}, "conductivity_over_relaxation_time_1e18_per_ohm_m_s": {"300 K": [0.04, 0.4, 3.8, 29], "600 K": [0.034, 0.34, 3.3, 27], "900 K": [0.03, 0.3, 2.9, 25]}, "conductivity_over_relaxation_time_by_axis_1e18_per_ohm_m_s": {"a": {"300 K": [0.1, 1.0, 9.7, 66], "600 K": [0.084, 0.84, 8.1, 59], "900 K": [0.069, 0.69, 6.7, 52]}, "b": {"300 K": [0.018, 0.18, 1.8, 16], "600 K": [0.017, 0.17, 1.7, 16], "900 K": [0.017, 0.17, 1.6, 16]}, "c": {"300 K": [0.00063, 0.0061, 0.057, 3.6], "600 K": [0.002, 0.02, 0.22, 5.6], "900 K": [0.0045, 0.045, 0.48, 7.6]}}, "fermi_level_below_the_valence_band_top_eV": {"300 K": [-0.11, -0.05, 0.02, 0.18], "600 K": [-0.27, -0.15, -0.03, 0.16], "900 K": [-0.46, -0.28, -0.1, 0.13]}, "conductivity_mass_in_electron_masses": {"300 K": [0.71, 0.71, 0.73, 0.99], "600 K": [0.82, 0.82, 0.84, 1.0], "900 K": [0.94, 0.94, 0.96, 1.1]}, "seebeck_mass_in_electron_masses": {"300 K": [1.9, 1.9, 1.8, 1.6], "600 K": [1.7, 1.7, 1.7, 1.8], "900 K": [1.8, 1.8, 1.8, 1.9]}, "highest_power_factor_over_relaxation_time_1e10_W_per_m_K2_s": {"300 K": 14, "600 K": 29, "900 K": 52}, "doping_at_that_power_factor_per_cm3": {"300 K": 1e+20, "600 K": 4e+20, "900 K": 1e+21}, "seebeck_coefficient_at_that_power_factor_microvolt_per_K": {"300 K": 168, "600 K": 158, "900 K": 144}, "gap_of_these_bands_eV": 3.19}, "ground_state": {"method": "r²SCAN", "program": "dft", "energy_above_hull_meV_per_atom": 15, "magnetic_order": "none"}, "notes_on_the_results": {"notes": ["The bands are r²SCAN's, corrected by a fit to HSE06's own levels at 63 k-points. Near the edges the fit misses a point that is left out of it by about 1 meV, on average.", "The bands have a gap of 3.19 eV, against a gap of 2.93 eV in r²SCAN with spin–orbit coupling.", "Within 0.3 eV of their top, the valence bands have maxima at Γ (one valley) and at Γ (one valley, 0.14 eV lower).", "The values without an axis are for grains of all orientations side by side. It can conduct under 5% as well along c as it does at best, so the coefficient there is of little use.", "The highest power factor is sought among the dopings of 10¹⁷ to 10²¹ per cm³ that give the coefficient the carriers' own sign, and leave the Fermi level within 0.5 eV of the gap. At 900 K it is still rising at one of those limits."], "on_the_method": {"known_error": "In our only tests with gaps over 1 eV in r²SCAN, on three oxides and TiCoSb, whose gaps reach 2.2 eV, it fell short of all 14 measured coefficients, typically by a third."}}, "run_times": {"this_property": ["r²SCAN+SOC single point with band energies, 3 runs (6 atoms, 72 k-points): from 10 s (bands at 141 k-points) to 12 s (bands at 152 k-points) on 16 vCPUs (AMD EPYC), summing to 33 s.", "r²SCAN+SOC single point with band energies, 3 runs (6 atoms, 72 k-points): from 13 s (bands at 8 k-points) to 14 s (bands at 15 k-points) on 4 vCPUs (AMD EPYC), summing to 40 s.", "Gaussian-process model of a hybrid's correction to the bands, 3 runs: 2 s each on 4 vCPUs (AMD EPYC), summing to 6 s.", "HSE06+SOC single point with band energies, 2 runs (6 atoms, 48 k-points, light settings): 36 s (bands at 20 k-points) and 54 s (bands at 28 k-points) on 16 vCPUs (AMD EPYC).", "BoltzTraP2, band interpolation and Boltzmann transport (6 atoms, 6 bands, 333 irreducible k-points): 10 s on 4 vCPUs (AMD EPYC).", "BoltzTraP2, band interpolation and search for valleys (6 atoms, 6 bands, 333 irreducible k-points): 6 s on 4 vCPUs (AMD EPYC).", "Together these used 37 vCPU-minutes."]}}